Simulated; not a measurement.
{"formula": "Sc4Rh", "space_group": "I4/m", "property": "Bader charges", "method": {"name": "r²SCAN, with Bader's analysis of the density", "program": "our DFT code", "known_error": "In our tests on over 100 crystals, our DFT code's and VASP's mean charges of an element differed by 0.01 e in the median, and by about 0.3 e at most, in perchlorates, where our DFT code's match a calculation with all the electrons."}, "notes": ["A Bader charge is not an oxidation state: in a salt it's usually smaller, and in an alloy it also counts how the atoms share the space.", "Our own script averages the atoms' charges, and gives any maximum of the density on a bond between two like atoms of a non-metal or metalloid to those atoms.", "Electrons between the atoms, as in an electride, count as an atom's unless the density has a maximum there."], "caution": "The crystal's structure or ground state is in some doubt; see the notes after the results.", "structure": {"cell": {"a": 8.063, "c": 3.322}, "sites": [["Sc", "8h", 0.2361, 0.422, 0], ["Rh", "2a", 0, 0, 0]], "relaxed_in": "r²SCAN", "starting_structure": "a calculated one from the Alexandria database"}, "values": {"mean_charges_e": {"Sc": 0.74, "Rh": -2.95}, "mean_basin_volumes_Å3": {"Sc": 18.4, "Rh": 34.2}}, "ground_state": {"method": "r²SCAN", "program": "our DFT code", "energy_above_hull_meV_per_atom": 46, "magnetic_order": "antiferromagnetic"}, "notes_on_the_results": {"notes": ["The remaining notes are on the crystal's structure and ground state.", "Only some starts reach its moments, and DFT often gives such a metal moments that the real one lacks, so this one's may not be real."]}, "run_times": {"this_property": ["Our DFT code, r²SCAN single point with Bader charges (10 atoms, 540 k-points, spin-polarised): 52 s on 16 vCPUs (AMD EPYC)."]}}